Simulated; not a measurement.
{"material": "amorphous SiO₂/largely crystalline HfO₂ with an oxide layer of 75% Na and 25% Dy", "family": "dipole layers between amorphous silica and largely crystalline hafnia", "design": {"dopant": "Na", "codopant": "Dy", "share": 25}, "added_cations_1e14_per_cm2": {"Dy": 1.81, "Na": 5.44}, "method": "Learned potentials made this structure. NEP89 quenched the two films, and PET-MAD relaxed them, and then, with every mass set to 25 u, melted the middle of the stack at 5000 K, held it at 3200 K for 4.5 ps, cooled it to 1400 K in 9 ps and then to 100 K, and relaxed it. r²SCAN in our DFT code at 500 eV (PAW, Γ point, dipole correction) then relaxed it for up to 12 steps, towards 0.12 eV/Å. Atoms tagged 0 stayed where the potentials put them, and those tagged 2 moved as one body. The undoped stacks' and crystalline oxides' values were calculated beforehand in our DFT code, with the same PAW files. A threshold shift is the vacuum step of a blank, which is the same stack with a layer of HfO₂, less this stack's. The learned potential is poor for open 4f shells, so it melted Y in place of Dy, and only the DFT relaxation tells the two apart. There Dy is trivalent, with its 4f electrons held in the core, so their levels are left out of the gap.", "check_against_measurements": "This method missed its check: for six elements, differences between mean shifts were 0.32 V off, where 0.25 was allowed and predicting no change gives 0.44. That supports a large change's direction, and not its size. The other quantities are unchecked. Measured with Dy alone, in other stacks: about −0.25 V from a 1 nm cap, of which an unknown share reached the interface (Van Elshocht et al., Journal of Vacuum Science and Technology B 27, 209, 2009). No measured shift was compared for Na.", "limits": "There is no silicon channel, gate metal or fixed charge, and the layer was put at the interface by hand. The potentials have no explicit long-range electrostatics. PET-MAD's energies favour large dipoles more than r²SCAN's do, so it probably exaggerates differences between layers. The slab's free faces can set its gap. The melt's height is fixed by an assumed volume for each oxide, which the added thickness mostly repeats.", "note": "This is one small glass. Its step scatters from glass to glass by 0.6 to 1.2 V, depending on the layer, so only the mean of many is a prediction. A state's shares are as our DFT code divides it among the atoms, and another division would give other shares.", "caution": "Some of these results are doubtful; see the notes after them.", "zero_of_the_shifts": "The blank only adds HfO₂ to HfO₂, which should shift nothing, yet its vacuum step lies 0.26 ± 0.05 V from that of the stack with no layer, for an unknown cause. So the zero of these shifts is unsure by about that much, and those from the blank were mostly more negative than the measured ones.", "threshold_shift_of_all_cells_V": {"mean": -1.34, "standard_error": 0.082, "cells": 127, "mean_from_the_stack_with_no_layer": -1.087}, "r2SCAN": {"vacuum_step_hafnia_less_silica_eV": -1.551, "slab_gap_eV": 3.423, "highest_filled_state_shares": {"O": 0.93, "Si": 0.05, "Hf": 0.0, "Na": 0.02, "Dy": 0.0}, "lowest_empty_state_shares": {"O": 0.4, "Si": 0.0, "Hf": 0.6, "Na": 0.0, "Dy": 0.0}, "threshold_shift_V": -0.151, "largest_force_left_eV_per_angstrom": 0.048, "dopants": {"Dy": {"effective_coordination_number": 4.87, "oxygen_bond_angstrom": 2.181, "share_of_its_oxygens_on_Si": 0.7, "share_of_its_oxygens_on_Hf": 0.3}, "Na": {"effective_coordination_number": 4.08, "oxygen_bond_angstrom": 2.376, "share_of_its_oxygens_on_Si": 0.6, "share_of_its_oxygens_on_Hf": 0.56}}, "Si_O_Si_bridges": 42, "oxygens_on_one_Si": 12, "O_O_bonds": 0}, "structure_from_the_learned_potentials": {"cell_angstrom": [10.5, 10.5, 28.0], "elements": "O O O O O Si Si Si Si O Si Si O O O O O O O O Si Si O O Si Si O O O O Si O O Si Si O O Si O O Si Si Si Si O Si O O O O O O Si Si O O O Si O O O O O Si O O O O O Si O O Hf O Hf Hf Hf Hf O O O O O O O O O O O Hf O O O O O O O O O O O O O O Hf Hf Hf O O O O O Hf Hf Hf O O O O O Hf Hf Hf Hf Hf Hf O Hf O Hf Hf O O O O O Hf Hf O O Hf O O O Na Na O Na O Na O O Na O Dy Na Dy O", "tags": "01101001111001001110010101100011110000111111101110000111000000000011100122111121112121122122212112121221121221212121121212212222112211112122211211111111111111", "positions_angstrom": [[1.5, 6.109, 8.565], [9.282, 4.607, 13.392], [10.007, 9.498, 11.702], [9.453, 1.032, 5.238], [8.6, 7.181, 11.999], [4.208, 8.184, 6.243], [9.647, 2.476, 6.033], [7.46, 7.427, 10.836], [10.105, 7.853, 11.691], [4.648, 10.489, 11.234], [8.053, 4.852, 9.369], [3.072, 6.487, 8.432], [7.533, 4.379, 7.934], [8.134, 2.301, 12.531], [8.498, 3.562, 5.62], [2.8, 2.696, 7.557], [2.134, 1.464, 9.769], [0.328, 2.67, 12.541], [4.54, 5.492, 11.957], [9.347, 2.106, 7.596], [7.524, 4.675, 6.348], [9.381, 3.037, 13.343], [7.769, 8.031, 7.677], [2.902, 3.501, 12.434], [6.704, 9.218, 7.707], [0.009, 6.546, 8.853], [5.97, 7.614, 11.472], [3.265, 4.152, 5.473], [8.193, 6.123, 5.963], [9.105, 8.671, 5.437], [1.839, 2.515, 13.194], [5.639, 3.135, 12.126], [9.132, 0.596, 9.794], [6.981, 2.609, 11.357], [9.963, 10.041, 5.749], [0.976, 9.902, 5.23], [5.645, 8.907, 6.522], [2.952, 1.328, 8.422], [6.534, 1.481, 10.27], [2.417, 1.016, 13.222], [3.92, 5.557, 15.125], [4.368, 6.993, 11.385], [8.617, 10.008, 10.956], [4.421, 4.068, 12.681], [9.648, 5.19, 9.205], [2.338, 2.895, 6.0], [8.133, 8.701, 10.095], [3.706, 6.798, 9.914], [7.298, 6.197, 9.818], [3.351, 7.867, 7.596], [0.69, 3.065, 5.868], [9.98, 10.101, 7.372], [4.397, 5.188, 6.111], [5.414, 0.291, 9.88], [5.932, 9.385, 9.152], [4.591, 4.274, 14.298], [5.934, 4.643, 5.908], [2.359, 10.478, 5.845], [3.961, 5.355, 7.679], [3.424, 9.337, 5.423], [2.252, 0.192, 7.477], [2.692, 1.472, 5.25], [4.458, 0.77, 8.685], [8.807, 7.499, 6.57], [10.143, 7.243, 7.433], [4.354, 6.725, 5.496], [0.036, 7.46, 10.168], [7.505, 10.219, 12.075], [7.788, 3.729, 10.478], [9.003, 0.622, 8.153], [7.481, 0.161, 7.723], [0.638, 7.377, 12.78], [3.934, 4.815, 22.341], [5.084, 3.064, 22.766], [7.905, 8.207, 18.651], [2.642, 0.851, 15.291], [0.103, 6.69, 17.365], [0.538, 10.029, 17.294], [10.334, 3.073, 22.77], [1.786, 10.082, 18.969], [6.611, 6.614, 19.146], [1.444, 3.075, 19.111], [2.642, 3.071, 22.717], [5.012, 6.76, 15.299], [5.405, 4.815, 20.952], [8.953, 3.371, 17.787], [6.576, 5.081, 17.053], [5.404, 8.316, 20.95], [10.331, 10.072, 22.765], [5.561, 9.934, 16.331], [7.889, 10.071, 22.715], [7.931, 8.32, 20.758], [5.405, 1.318, 20.947], [4.136, 10.063, 14.791], [2.64, 10.068, 22.712], [9.648, 8.692, 17.809], [9.827, 6.753, 15.591], [2.684, 1.323, 20.758], [1.578, 8.128, 17.112], [2.682, 8.322, 20.753], [9.578, 0.952, 17.473], [5.081, 10.067, 22.762], [5.079, 6.565, 22.765], [3.918, 6.408, 18.822], [5.336, 6.643, 17.353], [1.27, 10.073, 21.24], [2.856, 1.612, 18.634], [7.933, 4.819, 20.76], [10.33, 6.569, 22.766], [3.754, 5.101, 16.7], [7.888, 6.574, 22.716], [7.1, 10.065, 19.092], [6.523, 3.067, 21.24], [7.803, 1.395, 18.42], [1.273, 3.074, 21.242], [6.67, 9.516, 14.75], [9.507, 2.434, 14.876], [7.934, 1.322, 20.759], [6.662, 1.068, 16.87], [7.891, 3.071, 22.717], [2.633, 4.755, 18.501], [3.932, 8.316, 22.338], [9.182, 8.32, 22.343], [7.73, 4.765, 18.592], [6.519, 6.567, 21.241], [9.186, 4.819, 22.344], [2.638, 6.572, 22.708], [3.937, 1.317, 22.341], [3.925, 0.906, 16.988], [10.486, 2.839, 16.632], [6.521, 10.068, 21.24], [0.154, 8.322, 20.953], [3.934, 3.227, 18.602], [6.764, 3.012, 19.132], [2.536, 6.018, 14.508], [1.422, 6.508, 19.101], [9.186, 1.322, 22.344], [2.829, 8.126, 18.674], [0.156, 1.326, 20.954], [2.683, 4.817, 20.756], [1.268, 6.571, 21.237], [9.047, 6.331, 18.536], [1.503, 1.519, 17.058], [0.154, 4.821, 20.951], [2.369, 10.307, 11.236], [8.372, 0.32, 14.166], [0.882, 4.73, 17.013], [0.338, 2.647, 10.025], [1.744, 2.827, 14.816], [7.586, 7.273, 15.007], [4.371, 8.655, 17.559], [6.773, 8.172, 17.021], [5.346, 3.107, 16.822], [3.701, 8.061, 12.347], [0.443, 5.75, 14.123], [2.367, 8.316, 14.153], [5.427, 9.466, 12.941], [1.157, 10.086, 15.407]]}, "structure_after_r2SCAN": {"cell_angstrom": [10.5, 10.5, 28.0], "elements": "O O O O O Si Si Si Si O Si Si O O O O O O O O Si Si O O Si Si O O O O Si O O Si Si O O Si O O Si Si Si Si O Si O O O O O O Si Si O O O Si O O O O O Si O O O O O Si O O Hf O Hf Hf Hf Hf O O O O O O O O O O O Hf O O O O O O O O O O O O O O Hf Hf Hf O O O O O Hf Hf Hf O O O O O Hf Hf Hf Hf Hf Hf O Hf O Hf Hf O O O O O Hf Hf O O Hf O O O Na Na O Na O Na O O Na O Dy Na Dy O", "tags": "01101001111001001110010101100011110000111111101110000111000000000011100122111121112121122122212112121221121221212121121212212222112211112122211211111111111111", "positions_angstrom": [[1.5, 6.109, 8.565], [9.408, 4.359, 13.007], [9.986, 9.471, 11.696], [9.453, 1.032, 5.238], [8.643, 7.132, 12.049], [4.208, 8.184, 6.243], [9.647, 2.476, 6.033], [7.505, 7.329, 10.871], [10.127, 7.842, 11.689], [4.642, 10.418, 11.203], [8.125, 4.762, 9.36], [3.072, 6.487, 8.432], [7.533, 4.379, 7.934], [8.223, 2.072, 12.399], [8.498, 3.562, 5.62], [2.8, 2.696, 7.557], [2.131, 1.433, 9.768], [0.439, 2.343, 12.426], [4.544, 5.288, 11.858], [9.347, 2.106, 7.596], [7.524, 4.675, 6.348], [9.498, 2.795, 13.16], [7.769, 8.031, 7.677], [2.985, 3.211, 12.296], [6.704, 9.218, 7.707], [0.009, 6.528, 8.84], [5.996, 7.448, 11.469], [3.265, 4.152, 5.473], [8.193, 6.123, 5.963], [9.105, 8.671, 5.437], [1.954, 2.201, 13.069], [5.751, 3.0, 11.997], [9.135, 0.534, 9.787], [7.082, 2.452, 11.25], [9.963, 10.041, 5.749], [0.976, 9.902, 5.23], [5.645, 8.907, 6.522], [2.952, 1.328, 8.422], [6.583, 1.355, 10.172], [2.545, 0.707, 13.093], [3.895, 5.178, 14.994], [4.402, 6.819, 11.366], [8.591, 9.948, 10.943], [4.475, 3.838, 12.541], [9.702, 5.135, 9.165], [2.338, 2.895, 6.0], [8.123, 8.612, 10.109], [3.728, 6.741, 9.899], [7.376, 6.073, 9.889], [3.351, 7.867, 7.596], [0.69, 3.065, 5.868], [9.98, 10.101, 7.372], [4.397, 5.188, 6.111], [5.402, 0.228, 9.854], [5.917, 9.33, 9.133], [4.638, 3.959, 14.158], [5.934, 4.643, 5.908], [2.359, 10.478, 5.845], [3.961, 5.355, 7.679], [3.424, 9.337, 5.423], [2.252, 0.192, 7.477], [2.692, 1.472, 5.25], [4.458, 0.77, 8.685], [8.807, 7.499, 6.57], [10.143, 7.243, 7.433], [4.354, 6.725, 5.496], [0.019, 7.431, 10.161], [7.454, 10.123, 12.043], [7.924, 3.551, 10.381], [9.003, 0.622, 8.153], [7.481, 0.161, 7.723], [0.695, 7.356, 12.737], [3.941, 4.36, 22.152], [5.091, 2.609, 22.577], [7.93, 7.763, 18.456], [2.685, 0.483, 15.15], [0.118, 6.264, 17.184], [0.556, 9.604, 17.088], [10.341, 2.619, 22.581], [1.772, 9.634, 18.787], [6.624, 6.176, 18.966], [1.433, 2.624, 18.924], [2.649, 2.617, 22.528], [4.942, 6.417, 15.178], [5.411, 4.36, 20.763], [8.98, 2.935, 17.634], [6.575, 4.642, 16.876], [5.41, 7.862, 20.761], [10.337, 9.618, 22.576], [5.602, 9.526, 16.224], [7.895, 9.616, 22.526], [7.937, 7.866, 20.569], [5.412, 0.863, 20.758], [4.179, 9.692, 14.706], [2.646, 9.614, 22.524], [9.674, 8.257, 17.62], [9.807, 6.3, 15.427], [2.69, 0.869, 20.569], [1.606, 7.686, 16.901], [2.688, 7.867, 20.564], [9.61, 0.533, 17.253], [5.088, 9.612, 22.574], [5.086, 6.11, 22.576], [3.922, 5.98, 18.651], [5.352, 6.216, 17.198], [1.276, 9.618, 21.051], [2.874, 1.177, 18.47], [7.939, 4.364, 20.571], [10.337, 6.115, 22.577], [3.748, 4.668, 16.543], [7.894, 6.119, 22.527], [7.109, 9.629, 18.878], [6.53, 2.613, 21.051], [7.846, 0.974, 18.229], [1.279, 2.619, 21.053], [6.708, 9.176, 14.642], [9.559, 2.277, 14.721], [7.941, 0.868, 20.57], [6.727, 0.69, 16.668], [7.898, 2.616, 22.528], [2.642, 4.325, 18.332], [3.939, 7.862, 22.149], [9.189, 7.865, 22.154], [7.741, 4.322, 18.402], [6.525, 6.112, 21.052], [9.192, 4.365, 22.155], [2.645, 6.117, 22.52], [3.944, 0.862, 22.152], [3.981, 0.501, 16.871], [10.557, 2.472, 16.499], [6.527, 9.614, 21.051], [0.16, 7.867, 20.764], [3.933, 2.8, 18.456], [6.778, 2.567, 18.945], [2.51, 5.607, 14.354], [1.424, 6.085, 18.925], [9.193, 0.868, 22.156], [2.83, 7.695, 18.489], [0.162, 0.871, 20.765], [2.69, 4.362, 20.567], [1.274, 6.116, 21.048], [9.055, 5.894, 18.343], [1.544, 1.098, 16.886], [0.16, 4.366, 20.762], [2.381, 10.126, 11.092], [8.214, 0.26, 14.223], [0.919, 4.315, 16.905], [0.328, 2.598, 9.998], [1.84, 2.461, 14.698], [7.625, 6.989, 14.748], [4.403, 8.248, 17.453], [6.799, 7.724, 16.839], [5.364, 2.678, 16.662], [3.732, 7.862, 12.344], [0.442, 5.575, 13.83], [2.517, 7.944, 14.207], [5.414, 9.298, 12.852], [1.22, 9.694, 15.224]]}, "notes_on_the_results": {"known_limit": "Where our DFT code holds a lanthanide's 4f shell in the core, it uses pslibrary's PAW files with an added f projector. That projector was set by agreement with VASP, so a repeat in VASP isn't wholly independent. "}, "run_times": ["melt and quench of 2 cells with the learned potential PET-MAD, 64 runs (158 atoms): 2,603 to 5,170 s each on 4 vCPUs (AMD EPYC, Intel Xeon).", "r²SCAN relaxation in our DFT code, 127 runs (158 atoms): 119 to 779 s each on 16 vCPUs (AMD EPYC, Intel Xeon).", "HSE06 single point in our DFT code, 4 runs (158 atoms): 431 to 1,361 s each on 16 vCPUs (AMD EPYC, Intel Xeon)."]}